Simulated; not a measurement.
{"material": "Pb on ZnSe(001)", "family": "semiconductors under one contact", "design": {"semiconductor": "ZnSe", "face": "(001)", "contact": "Pb"}, "name": "Pb on ZnSe(001)", "semiconductor": "ZnSe", "semiconductor_face": "(001)", "contact": "Pb", "contact_structure": "fcc", "contact_space_group": "Fm-3m", "spin": "none, so any magnetic order is left out", "terminating_element": null, "segregated_element": null, "method": "Periodic cells of alternating semiconductor and contact, each with two interfaces and its own orientation of the contact, which takes the strain. The learned potential PET-MAD chose each cell's endings and arrangement. Our DFT code then relaxed all but the semiconductor's middle in r²SCAN (PAW, 480 eV). A barrier joins r²SCAN's Fermi level to the bulk's HSE06 band edges through the electrostatic potential in that middle, with spin–orbit coupling in the valence edge. It and the interface energy are means of the cell's two interfaces. The interface energy is against the bulk semiconductor and the strained contact, whose strain energy is the learned potential's, at the chemical potentials given, which are in the middle of any range that is left free, and against the pure element for any added atoms. That with no reservoir has each cell at the potentials that favour it least, of those that the two crystals allow. A relaxation has settled once its forces are under 0.12 eV/Å and the next step promises under 0.03 eV, or once they are under 0.35 eV/Å and two steps have gained under 0.03 eV.", "check_against_measurements": {"summary": "The calculated electron barriers were compared with 84 published values, for cleanly laid metals and a few silicides on 16 semiconductors, and their difference between two semiconductors under one contact was 0.42 eV off (root mean square), or 0.38 eV without two partly finished cases. Diamond, SiC, GaN and ZnO were then set aside, as their barriers had been 0.6 to 1.2 eV off in separate checks of changing the contact, and on the other eleven it was 0.30 eV off, against 0.58 eV for predicting none, with barriers that were 0.16 eV too low on average, and nearly 0.4 eV on ZnS, ZnTe and CdTe. The difference between two contacts on one III–V crystal was worse than predicting none, and so was that between two nitrides or other such compounds on Si or Ge. On Ge, counting a later comparison, six of the seven contacts that were calculated under 0.35 eV measure 0.49 to 0.60. The ordered alloys, InAs, GaSb, AlSb, AlP, BP, BAs, BeTe, CdSe, the polar faces of CdS, compound contacts on any of these but Si and Ge, hole barriers, interface energies and the effect of changing the face are unchecked.", "properties": {"electron barrier": {"bar": "missed, with an error in a change of 0.42 eV, against a bar of 0.40 and 1.50 for predicting no change, once two partly finished cases are counted", "least_change_taken_as_resolved": "0.45 eV"}}, "failed": {"a barrier's change between two contacts on one III–V crystal": "an error in a change of 0.22 eV, against a bar of 0.40 and 0.17 for predicting no change", "a barrier's change between two nitrides or other such compounds on Si or Ge": "an error in a change of 0.36 eV, against a bar of 0.40 and 0.26 for predicting no change"}}, "notes": ["every interface is clean and at 0 K; the search lets the outer 3 to 4 Å of each crystal mix, which for a reactive metal can take up most or all of the contact, as that may be only 11 Å thick", "the search is short and can miss the lowest arrangement, and the barriers have no image lowering or band bending", "the k-mesh is shifted to leave out the zone's centre, so states at a band's very edge aren't sampled; a negative barrier means that the Fermi level lies in the band, and its size is rough", "VASP supplied the band edges' small steps from the k-mesh to the true extrema, and the spin–orbit shift"], "caution": "Some of these results are doubtful; see the notes after them.", "electron_barrier_eV": 1.02, "hole_barrier_eV": 1.27, "hse06_band_gap_eV": 2.29, "interface_energy_J_per_m2": 0.33, "interface_energy_with_no_reservoir_J_per_m2": 0.86, "values_are": "means over the cells", "cells_without_a_result": 0, "barrier_standard_error_eV": 0.14, "barrier_standard_error_is": "from the 0.14 eV by which such a contact's cells usually scatter", "chemical_potentials_against_the_elements_eV": {"Zn": -0.85, "Se": -0.85, "Pb": 0.0}, "cells": [{"contact_face": "(100)", "contact_strains_percent": [1.5, 1.5], "area_angstrom2": 64.2, "formula": "Pb27Se37Zn32", "electron_barrier_eV": 1.02, "hole_barrier_eV": 1.27, "interface_energy_J_per_m2": 0.33, "rough_electron_barriers_at_the_semiconductors_upper_and_lower_faces_from_the_field_in_its_middle_eV": [1.15, 0.9], "k_mesh": [4, 4, 1], "largest_force_eV_per_angstrom": 0.096, "relaxation_settled": true, "thickest_mixed_layer_angstrom": 1.5, "contact_atoms": 27, "contact_atoms_over_3.6_angstrom_from_the_semiconductors": 18, "structure_from_the_learned_potential": {"lattice_angstrom": [[8.015, 0.0, 0.0], [0.0, 8.015, 0.0], [1.097, -2.682, 39.503]], "species": ["Pb", "Pb", "Pb", "Pb", "Pb", "Se", "Pb", "Pb", "Pb", "Pb", "Se", "Se", "Se", "Se", "Zn", "Zn", "Zn", "Zn", "Se", "Se", "Se", "Se", "Zn", "Zn", "Zn", "Zn", "Se", "Se", "Se", "Se", "Zn", "Zn", "Zn", "Zn", "Se", "Se", "Se", "Se", "Zn", "Zn", "Zn", "Zn", "Se", "Se", "Se", "Se", "Zn", "Zn", "Zn", "Zn", "Se", "Se", "Se", "Se", "Zn", "Zn", "Zn", "Zn", "Se", "Se", "Se", "Se", "Zn", "Zn", "Zn", "Zn", "Se", "Se", "Se", "Se", "Zn", "Zn", "Zn", "Zn", "Se", "Se", "Se", "Se", "Pb", "Pb", "Pb", "Pb", "Pb", "Pb", "Pb", "Pb", "Pb", "Pb", "Pb", "Pb", "Pb", "Pb", "Pb", "Pb", "Pb", "Pb"], "cartesian_positions_angstrom": [[5.822, 4.953, -16.749], [1.016, 6.637, -16.562], [3.927, 8.509, -16.645], [7.355, 1.98, -16.583], [2.518, 3.57, -16.243], [5.413, 7.092, -14.386], [4.625, 4.176, -13.536], [7.942, 8.054, -13.547], [7.861, 4.041, -13.434], [3.255, 7.927, -12.867], [8.034, 2.037, -11.4], [4.07, 2.098, -11.378], [-0.002, 6.074, -11.398], [3.979, 5.85, -11.209], [2.042, 2.042, -9.962], [6.052, 2.001, -9.937], [6.053, 6.044, -9.91], [1.931, 5.956, -9.865], [2.009, 0.014, -8.546], [6.022, 4.013, -8.524], [6.03, 0.02, -8.505], [1.974, 3.975, -8.47], [4.016, 4.011, -7.09], [4.005, 0.005, -7.095], [0.022, 0.006, -7.086], [7.989, 3.995, -7.056], [4.007, 6.016, -5.681], [4.008, 2.005, -5.678], [0.001, 6.015, -5.673], [-0.002, 1.992, -5.658], [6.011, 2.004, -4.25], [6.011, 6.011, -4.25], [2.004, 2.004, -4.25], [2.004, 6.011, -4.25], [6.011, 4.007, -2.834], [6.011, 8.014, -2.834], [2.004, 4.007, -2.834], [2.004, 8.014, -2.834], [0.0, 8.014, -1.417], [0.0, 4.007, -1.417], [4.007, 8.014, -1.417], [4.007, 4.007, -1.417], [0.0, 2.004, 0.0], [0.0, 6.011, 0.0], [4.007, 2.004, 0.0], [4.007, 6.011, 0.0], [2.004, 6.011, 1.417], [2.004, 2.004, 1.417], [6.011, 6.011, 1.417], [6.011, 2.004, 1.417], [2.004, 8.014, 2.834], [2.004, 4.007, 2.834], [6.011, 8.014, 2.834], [6.011, 4.007, 2.834], [4.007, 4.007, 4.25], [4.007, 8.014, 4.25], [0.0, 4.007, 4.25], [0.0, 0.0, 4.25], [4.011, 6.019, 5.667], [4.005, 1.995, 5.67], [-0.002, 6.019, 5.67], [-0.006, 1.995, 5.667], [1.998, 2.001, 7.079], [2.007, 6.015, 7.078], [6.009, 1.959, 7.089], [6.01, 6.054, 7.088], [6.009, 4.006, 8.43], [2.002, 4.008, 8.479], [1.999, -0.001, 8.516], [6.005, -0.002, 8.593], [4.056, 3.992, 9.851], [7.962, 4.026, 9.853], [3.962, 8.028, 9.989], [0.035, 7.997, 9.988], [0.154, 2.069, 11.336], [3.849, 5.941, 11.34], [3.935, 2.064, 11.387], [0.07, 5.95, 11.389], [2.008, 4.003, 12.755], [5.942, 5.64, 13.176], [6.08, 2.371, 13.172], [6.02, 0.005, 15.49], [2.853, 6.432, 15.634], [1.16, 1.581, 15.632], [4.107, 3.266, 15.787], [7.934, 4.76, 15.786], [2.027, 4.06, 18.157], [6.828, 2.451, 17.918], [3.615, 0.742, 17.941], [0.421, 7.285, 17.97], [5.281, 5.55, 17.901], [7.558, 4.888, 20.74], [4.444, 3.203, 20.726], [1.302, 1.606, 20.575], [5.955, 0.008, 20.507], [2.665, 6.5, 20.553]]}, "structure_relaxed_in_r2scan": {"lattice_angstrom": [[8.015, 0.0, 0.0], [0.0, 8.015, 0.0], [1.072, -2.639, 39.371]], "species": ["Pb", "Pb", "Pb", "Pb", "Pb", "Se", "Pb", "Pb", "Pb", "Pb", "Se", "Se", "Se", "Se", "Zn", "Zn", "Zn", "Zn", "Se", "Se", "Se", "Se", "Zn", "Zn", "Zn", "Zn", "Se", "Se", "Se", "Se", "Zn", "Zn", "Zn", "Zn", "Se", "Se", "Se", "Se", "Zn", "Zn", "Zn", "Zn", "Se", "Se", "Se", "Se", "Zn", "Zn", "Zn", "Zn", "Se", "Se", "Se", "Se", "Zn", "Zn", "Zn", "Zn", "Se", "Se", "Se", "Se", "Zn", "Zn", "Zn", "Zn", "Se", "Se", "Se", "Se", "Zn", "Zn", "Zn", "Zn", "Se", "Se", "Se", "Se", "Pb", "Pb", "Pb", "Pb", "Pb", "Pb", "Pb", "Pb", "Pb", "Pb", "Pb", "Pb", "Pb", "Pb", "Pb", "Pb", "Pb", "Pb"], "cartesian_positions_angstrom": [[5.84, 4.867, -16.761], [0.996, 6.678, -16.74], [3.834, 8.417, -16.638], [7.433, 1.992, -16.674], [2.535, 3.506, -16.291], [5.424, 7.174, -14.396], [4.628, 4.201, -13.527], [7.969, 8.067, -13.515], [7.87, 4.058, -13.424], [3.256, 7.918, -12.881], [8.011, 2.05, -11.384], [4.05, 2.111, -11.384], [0.003, 6.068, -11.371], [3.994, 5.852, -11.191], [2.034, 2.048, -9.975], [6.027, 2.0, -9.945], [6.051, 6.053, -9.902], [1.946, 5.957, -9.867], [2.007, 0.018, -8.543], [6.024, 4.01, -8.514], [6.024, 0.027, -8.491], [1.974, 3.974, -8.463], [4.019, 4.011, -7.093], [3.998, 0.008, -7.098], [0.022, 0.008, -7.092], [7.988, 3.992, -7.056], [4.006, 6.017, -5.679], [4.007, 2.007, -5.672], [0.001, 6.016, -5.672], [-0.001, 1.992, -5.655], [6.011, 2.004, -4.25], [6.011, 6.011, -4.25], [2.004, 2.004, -4.25], [2.004, 6.011, -4.25], [6.011, 4.007, -2.834], [6.011, 8.014, -2.834], [2.004, 4.007, -2.834], [2.004, 8.014, -2.834], [0.0, 8.014, -1.417], [0.0, 4.007, -1.417], [4.007, 8.014, -1.417], [4.007, 4.007, -1.417], [0.0, 2.004, 0.0], [0.0, 6.011, 0.0], [4.007, 2.004, 0.0], [4.007, 6.011, 0.0], [2.004, 6.011, 1.417], [2.004, 2.004, 1.417], [6.011, 6.011, 1.417], [6.011, 2.004, 1.417], [2.004, 8.014, 2.834], [2.004, 4.007, 2.834], [6.011, 8.014, 2.834], [6.011, 4.007, 2.834], [4.007, 4.007, 4.25], [4.007, 8.014, 4.25], [0.0, 4.007, 4.25], [0.0, 0.0, 4.25], [4.012, 6.019, 5.665], [4.005, 1.994, 5.669], [-0.001, 6.02, 5.669], [-0.008, 1.995, 5.664], [1.994, 2.001, 7.086], [2.009, 6.014, 7.086], [6.008, 1.958, 7.095], [6.01, 6.054, 7.096], [6.009, 4.005, 8.434], [1.999, 4.007, 8.477], [1.999, 0.0, 8.514], [6.008, -0.001, 8.59], [4.052, 3.99, 9.863], [7.962, 4.011, 9.869], [3.962, 8.049, 9.995], [0.037, 7.995, 10.0], [0.166, 2.056, 11.334], [3.844, 5.958, 11.319], [3.936, 2.069, 11.404], [0.051, 5.945, 11.399], [2.005, 4.046, 12.76], [5.909, 5.658, 13.185], [6.093, 2.391, 13.176], [6.043, 0.041, 15.671], [2.826, 6.389, 15.714], [1.201, 1.517, 15.713], [4.084, 3.257, 15.82], [7.964, 4.78, 15.832], [2.022, 4.081, 18.13], [6.858, 2.498, 17.905], [3.59, 0.807, 17.95], [0.455, 7.237, 17.998], [5.35, 5.484, 17.825], [7.512, 4.871, 20.696], [4.486, 3.192, 20.62], [1.283, 1.634, 20.478], [5.872, -0.038, 20.466], [2.668, 6.53, 20.409]]}}], "notes_on_the_results": {"notes": ["in cell 1 the two interfaces together are rich in the semiconductor's anions, as the search could choose among a face's endings and add atoms; a real contact with fewer to draw on could have another barrier", "in its cell the two crystals have mixed, so the interface isn't abrupt: the barrier there is that of the mixed layer found, and not of the contact's own crystal and face, and the interface energy includes the heat of that reaction, as far as this thin cell and short search let it go", "the search could add or remove atoms at the chemical potentials given, as if from a reservoir, and the interface energy includes what that gained; had the two crystals been their only source, with pure elements left over, the same cells would give 0.86 J/m², or less if those elements reacted in turn", "the calculated gap is 0.2 to 0.4 eV narrower than the measured one"]}, "run_times": ["structure search with the learned potential PET-MAD (96 atoms): 463 s on 16 vCPUs (AMD EPYC).", "r²SCAN relaxation in our DFT code (96 atoms): 73 s on 16 vCPUs (AMD EPYC).", "r²SCAN single point in our DFT code (96 atoms): 504 s on 16 vCPUs (AMD EPYC)."]}